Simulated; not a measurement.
{"formula": "Cs2LiPuAt6", "space_group": "Fm-3m", "property": "orbital make-up of the electronic states", "method": {"name": "r²SCAN+rVV10, with Löwdin's projections of the states", "program": "our DFT code", "known_error": "In our tests on 61 crystals, our DFT code and VASP agreed within 0.05 eV on a centre and 1 point on a share nine times in ten, but another choice of orbitals often changes a share by 10 to 60% of itself, and typically moves a centre by 0.1 eV, or by 0.3 for an early metal's d and 0.7 for a metal's p."}, "notes": ["Our DFT code projects the states on free atoms' orbitals, made orthogonal by Löwdin's method, and our own script averages over energy, so counts and shares are approximate.", "A shell's centre is the mean energy of the middle 80% of its filled states, over all its element's atoms, and its marks are the means around their 10% and 90% points. Its count includes its share of the bonds, so a formally empty shell has one too.", "Energies are from the Fermi level, and states are counted down to −12 eV, or −17 for Cs 5p, Pu 6d and At 6p. A shell may have gaps between its marks, so its centre is a mean and needn't be a level. Weight in a distant band can pull a mark far out, and the centre too.", "In reality the 5f states of Pu are much changed by spin–orbit coupling and by correlation, which are left out, so their figures are only a rough guide.", "Densities of states are of both spins, and are converged to about 5%, except beside narrow peaks and in dips. Those at the Fermi level are averaged over about 0.1 eV, so beside a steep edge they take in its tail.", "The empty d shell of Cs isn't projected on, though those of Ca, Sr and Ba are. So the other atoms' figures take in part of that weight, and can read up to about a fifth higher than they would beside one of those three.", "The rest of the states lies in shells that aren't named, such as most elements' outer s, or in no orbital, as between the atoms. Most metals' empty p shells aren't projected on, so their neighbours' counts and shares take in part of that weight.", "The d shell of Pu is wide enough to take in part of the neighbours' states, so its weight in the filled states and at the Fermi level can be too high.", "These states are calculated without spin–orbit coupling, which would split At 6p and Cs 5p.", "The remaining notes are on the crystal's structure and ground state.", "Nearly all the compounds of At from which the hull is built are copies of like elements' compounds, so a missing competing phase is likelier than usual.", "Spin–orbit coupling, left out unless a result names it, is strong in At. In our r²SCAN tests it raised four astatides' formation energies by 0.2 eV per At atom, lowered KAtF₄'s by as much, and narrowed the astatides' gaps by up to 0.9 eV.", "A partly filled 5f shell has several states in r²SCAN, and a calculation can end in one that is up to 0.1 eV per atom above the lowest, with another gap and another ranking of the magnetic orders. In our tests, r²SCAN's volumes for metals with moments on plutonium ran from 6% too small to 10% too large.", "The ground state's moments on plutonium are the spins alone, without the orbital moments that spin–orbit coupling brings. The real moments on plutonium, and their order, may be quite different, and in many such metals they vanish.", "DFT can miss strong correlation in the 5f bands of plutonium, so the real states at the Fermi level may be quite different.", "The ground state's two gaps alone don't show whether spin–orbit coupling has inverted the bands.", "r²SCAN+rVV10 can give a metal moments that are too large, or that the real one lacks, and can choose the wrong order."], "caution": "The crystal's structure or ground state is in some doubt; see the notes after the results.", "values": {"filled_shells": {"Cs 5p": {"electrons_per_atom": 6.0, "centre_eV": -8.88, "lower_mark_eV": -8.9, "upper_mark_eV": -8.8}, "Pu 6d": {"electrons_per_atom": 2.1, "centre_eV": -4.01, "lower_mark_eV": -14.7, "upper_mark_eV": -2.0}, "Pu 5f": {"electrons_per_atom": 5.4, "centre_eV": -1.12, "lower_mark_eV": -2.1, "upper_mark_eV": 0.0}, "At 6p": {"electrons_per_atom": 5.4, "centre_eV": -2.25, "lower_mark_eV": -3.4, "upper_mark_eV": -1.2}}, "states_at_the_fermi_level_per_eV_per_atom": 1.02, "mean_states_per_eV_per_atom_in_ranges_from_the_fermi_level": {"−1.5 to 0 eV": 0.73, "−0.3 to 0 eV": 0.33, "0 to 0.3 eV": 0.33, "0 to 1.5 eV": 0.13}, "shares_at_the_fermi_level_percent": {"Pu 5f": 90, "At 6p": 9, "the rest": 1}, "states_at_the_fermi_level_per_eV_per_atom_of_its_element": {"Pu 6d": 0.014, "Pu 5f": 9.2, "At 6p": 0.15}}, "structure": {"cell": {"a": 12.3}, "sites": [["Cs", "8c", 0.25, 0.25, 0.25], ["Li", "4a", 0, 0, 0], ["Pu", "4b", 0.5, 0.5, 0.5], ["At", "24e", 0.2439, 0, 0]], "relaxed_in": "r²SCAN+rVV10", "starting_structure": "a guess, made by putting other elements into another crystal's structure, with its cell estimated from like compounds, by learned potentials and a fit to DFT's volumes"}, "ground_state": {"method": "r²SCAN+rVV10", "program": "our DFT code", "energy_above_hull_meV_per_atom": 37, "magnetic_order": "ferromagnetic", "kind_of_order_is_decided_in_this_method": false}, "notes_on_the_results": {"notes": ["Within 1.5 eV of the Fermi level the density of states, per eV and atom and averaged over about 0.1 eV, is highest (1.69) at −1.45 eV. Within 1.5 eV of the Fermi level it is lowest (0.000) at +1.40 eV.", "The remaining notes are on the crystal's structure and ground state.", "The magnetic order is undecided, since an order that lay near or below parallel spins in rougher runs has no final run on this structure.", "A distortion to a lower symmetry strains the crystal by up to 1.2% and shifts atoms by up to 0.02 Å, which is averaged out in the structure that is given."]}, "run_times": {"this_property": ["Our DFT code, r²SCAN+rVV10 single point with density of states (20 atoms, 5×5×5 k-mesh, 9×9×9 k-mesh for the density of states, spin-polarised): 7.5 min on 16 vCPUs (AMD EPYC)."]}}